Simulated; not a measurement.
{"series": "Metals at charge +1 in amorphous silicon oxycarbide with 9% C and no H", "what_changes": "the metal", "about": "These values are gathered from the members' own records, and the series may have further members that aren't given here. A pair of members is compared in the methods that have both. The methods disagree on it if two put it in opposite orders, each by more than any stated margin, and it's otherwise too close to tell if one is within that margin. Signs are counted likewise. A percentage is null where the mean size is within the margin. Agreement between methods doesn't show that they're right.", "quantities": [{"quantity": "the barrier to moving 10 Å from the lowest site, in eV", "methods_and_checks": ["Plane-wave PAW DFT, at Γ, as means over one to four periodic amorphous cells. The cells were quenched by a learned potential, or built by bond switching with an assumed chemistry and annealed by one, and then relaxed by DFT. r²SCAN found the structures. The other methods are single points at its lowest sites and its one or two highest tops, and may themselves prefer others. DD-PBE0 is PBE0 with 1/ε∞ of exact exchange. The guest is one added atom, and a charge is the whole cell's. The barriers missed their check, as singly charged ions' barriers in SiO₂ and As₂Se₃ were about a quarter too low, and most other films and charges are unchecked. Cells scatter by about 20%, and barriers over 2.8 eV are usually too high, as lower chains are missed."], "members": [{"member": "Li", "note": "r²SCAN's cells give 0.79, 0.72 and 0.84.", "r²SCAN": 0.78, "r²SCAN+rVV10": 0.78, "PBEsol": 0.8, "HSE06": 0.8}, {"member": "Na", "note": "r²SCAN's cells give 0.73, 0.54 and 0.55.", "r²SCAN+rVV10": 0.63, "PBEsol": 0.56, "HSE06": 0.57, "DD-PBE0": 0.59}, {"member": "Al", "note": "Some have doubts on their state or path.", "r²SCAN+rVV10": 1.95, "PBEsol": 1.74, "HSE06": 1.94, "DD-PBE0": 2.01}, {"member": "K", "note": "r²SCAN's cells give 0.37, 0.28 and 0.70. Some have doubts on their state or path.", "r²SCAN": 0.45, "HSE06": 0.41, "DD-PBE0": 0.43}, {"member": "Sc", "note": "Some have doubts on their state or path.", "r²SCAN": 3.76, "r²SCAN+rVV10": 3.78, "PBEsol": 3.49, "HSE06": 3.87, "DD-PBE0": 4.19}, {"member": "Ti", "note": "Some have doubts on their state or path.", "r²SCAN": 2.95, "r²SCAN+rVV10": 2.94, "PBEsol": 3.11, "DD-PBE0": 2.74}, {"member": "Mn", "note": "Some have doubts on their state or path.", "r²SCAN": 1.34, "r²SCAN+rVV10": 1.34, "HSE06": 1.25}, {"member": "Co", "r²SCAN+rVV10": 1.2, "PBEsol": 1.21, "HSE06": 1.05, "DD-PBE0": 1.06}, {"member": "Ni", "r²SCAN": 1.26, "r²SCAN+rVV10": 1.28, "PBEsol": 1.17, "HSE06": 1.2, "DD-PBE0": 1.23}, {"member": "Ga", "note": "r²SCAN's cells give 0.48, 0.46 and 0.49.", "HSE06": 0.45, "DD-PBE0": 0.47}, {"member": "Rb", "note": "Some have doubts on their state or path.", "r²SCAN+rVV10": 1.76, "PBEsol": 1.61, "HSE06": 1.77, "DD-PBE0": 1.72}, {"member": "Y", "note": "Some have doubts on their state or path.", "r²SCAN": 3.49, "PBEsol": 3.3, "HSE06": 3.62, "DD-PBE0": 3.76}, {"member": "Zr", "note": "Some have doubts on their state or path.", "r²SCAN": 3.06, "r²SCAN+rVV10": 3.03, "HSE06": 3.13}, {"member": "Nb", "note": "Some have doubts on their state or path.", "r²SCAN+rVV10": 3.04, "PBEsol": 2.68, "HSE06": 3.12, "DD-PBE0": 3.24}, {"member": "Mo", "note": "Some have doubts on their state or path.", "r²SCAN": 2.24, "r²SCAN+rVV10": 2.21, "PBEsol": 2.06, "HSE06": 2.26, "DD-PBE0": 2.27}, {"member": "Rh", "note": "Some have doubts on their state or path.", "r²SCAN+rVV10": 1.98, "PBEsol": 1.98, "HSE06": 1.84, "DD-PBE0": 1.81}, {"member": "Ag", "note": "r²SCAN's cells give 0.88, 0.71 and 0.60.", "HSE06": 0.52}, {"member": "In", "note": "Some have doubts on their state or path.", "r²SCAN": 1.43, "r²SCAN+rVV10": 1.42, "PBEsol": 1.27, "HSE06": 1.49, "DD-PBE0": 1.49}, {"member": "La", "note": "Some have doubts on their state or path.", "r²SCAN": 3.25, "r²SCAN+rVV10": 3.25, "PBEsol": 3.1, "HSE06": 3.44, "DD-PBE0": 3.65}, {"member": "Ta", "note": "Some have doubts on their state or path.", "r²SCAN": 5.15, "r²SCAN+rVV10": 5.08, "PBEsol": 4.62, "HSE06": 5.27, "DD-PBE0": 5.47}, {"member": "W", "note": "Some have doubts on their state or path.", "r²SCAN": 3.17, "r²SCAN+rVV10": 3.15, "PBEsol": 3.1, "HSE06": 3.26}, {"member": "Ir", "r²SCAN": 4.01, "r²SCAN+rVV10": 3.99, "PBEsol": 3.79, "HSE06": 3.9, "DD-PBE0": 3.86}, {"member": "Au", "r²SCAN": 1.09, "r²SCAN+rVV10": 1.11, "PBEsol": 1.19, "HSE06": 0.91, "DD-PBE0": 0.87}, {"member": "Tl", "note": "Some have doubts on their state or path.", "r²SCAN": 1.64, "r²SCAN+rVV10": 1.62, "PBEsol": 1.45, "HSE06": 1.68, "DD-PBE0": 1.65}]}]}